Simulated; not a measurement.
{"formula": "MnSbS2", "space_group": "P2/c", "property": "relaxed structure and formation energy", "method": {"name": "r²SCAN", "program": "dft", "known_error": "On magnetic metals in our tests, it missed measured formation enthalpies by 0.08 eV per atom and volumes by 2% on average. Its competing phases and elements may have used any of our builds. Put on one zero, their energies agreed within 0.13 meV per atom in nine of ten, but about one magnetic run in fifty ended in another state."}, "notes": ["A learned potential took the relaxation's first steps, and DFT finished it. No distortion of lower symmetry was looked for, except any that an order of spins or orbitals brings, so the crystal may be unstable against one.", "The values with spin–orbit coupling rest on a further run, with no atom moved and the spins started along c. All the others leave it out.", "The hull is built from a list of measured and predicted phases of these elements, in the same method. Most of those were relaxed by a learned potential and then loosely by DFT, which in a few left the potential's cell as it was.", "In our tests the cohesive energies of 22 transition metals missed by 0.4 eV per atom on average, and a compound carries its elements' errors in proportion.", "The states at the Fermi level are averaged over about 0.1 eV.", "Our list of phases has no other structure of this formula, so none was compared.", "Without a U, r²SCAN can turn an insulating sulfide or selenide with moments into a metal, as r²SCAN did GaV₄S₈ in our tests, though most such metals had no gap in HSE06 either.", "r²SCAN can give a metal moments that are too large, or that the real one lacks, and can choose the wrong order."], "caution": "Some of these results are doubtful; see the notes after them.", "structure": {"cell": {"a": 8.104, "b": 3.324, "c": 6.366, "beta": 101.99}, "sites": [["Mn", "2e", 0, 0.2357, 0.25], ["Sb", "2b", 0.5, 0.5, 0], ["S", "4g", 0.1702, 0.2687, 0.9502]], "relaxed_in": "r²SCAN", "before_relaxation": {"source": "a calculated one from the Alexandria database", "space_group": "P2/c", "cell": {"a": 8.046, "b": 3.252, "c": 6.05, "beta": 96.76}, "sites": [["Mn", "2e", 0, 0.2488, 0.25], ["Sb", "2b", 0.5, 0.5, 0], ["S", "4g", 0.1616, 0.2598, 0.9487]]}}, "values": {"formation_energy_eV_per_atom": -0.548, "energy_above_hull_meV_per_atom": 139, "cohesive_energy_eV_per_atom": 3.47, "band_gap_eV": 0.0, "states_at_fermi_level_per_eV_per_atom": 0.26, "unenhanced_sommerfeld_coefficient_mJ_per_K2_per_mol_of_atoms": 0.61, "density_g_per_cm3": 4.77, "volume_Å3_per_atom": 20.97, "magnetic_order": "antiferromagnetic", "kind_of_order_is_decided_in_this_method": true, "net_moment_μB_per_formula_unit": 0.0, "formation_energy_with_spin_orbit_eV_per_atom": -0.547, "band_gap_with_spin_orbit_eV": 0.0, "states_at_fermi_level_with_spin_orbit_per_eV_per_atom": 0.27, "dimensions_of_bonding": 3, "is_polar": false, "nearest_neighbours_Å": {"Mn–S": 2.35, "Sb–S": 2.74}, "neighbours": {"Mn": "6 S (2 at 2.35, 2 at 2.37 and 2 at 2.58 Å) [MnS₆ octahedron, angles 85 to 95°]", "Sb": "2 S at 2.74 Å (180° apart) and 2 Sb at 3.18 Å [2 more S at 3.66 Å]", "S": "3 Mn (1 at 2.35, 1 at 2.37 and 1 at 2.58 Å) and 1 Sb at 2.74 Å"}, "shortest_distances_of_other_pairs_Å": {"Mn–Mn": 3.32}, "lowest_mixture_of_other_formulas": [{"formula": "MnS", "space_group": "F-43m", "share_of_atoms": 0.5, "formation_energy_eV_per_atom": -1.12, "structure_is_from": "the Materials Project"}, {"formula": "Sb2S3", "space_group": "Pnma", "share_of_atoms": 0.417, "formation_energy_eV_per_atom": -0.304, "structure_is_from": "the Materials Project"}, {"formula": "Sb", "share_of_atoms": 0.083}], "energy_above_that_mixture_meV_per_atom": 139}, "notes_on_the_results": {"notes": ["Through its 6 S, Mn shares edges with 6 Mn. That count leaves out Sb.", "The formation energy is relative to antiferromagnetic δ-Mn (lower in r²SCAN than its usual form), rhombohedral Sb and orthorhombic S₈.", "The MnS in the mixture lies 45 meV per atom below its usual form, which is in space group Fm-3m (COD 9008675).", "In its magnetic order, a distortion strains the crystal by up to 0.5% and shifts atoms by up to 0.01 Å, which is averaged out in the structure that is given.", "Its electrons could fill whole bands, but these overlap the next by at least 1.00 eV."]}, "run_times": {"relaxation_and_ground_state": ["The learned potential PET-OMat, first guess at the structure, which DFT may not use (8 atoms): 17 s on 4 vCPUs (AMD EPYC).", "r²SCAN single point, 10 runs (8 atoms, spin-polarised): from 10 s (60 k-points) to 40 s (210 k-points, light settings) on 4 vCPUs (Intel Xeon), summing to 4.4 min.", "r²SCAN single point, 25 runs (spin-polarised): from 4 s (16 atoms, 112 k-points, light settings) to 37 s (16 atoms, 320 k-points) on 16 vCPUs, summing to 5.7 min.", "r²SCAN relaxation, 7 runs (spin-polarised): from 14 s (8 atoms, 240 k-points, 9 steps) to 62 s (16 atoms, 320 k-points, 4 steps) on 16 vCPUs, summing to 3.7 min.", "r²SCAN single point with band energies (16 atoms, 320 k-points, bands at 364 k-points, spin-polarised): 37 s on 16 vCPUs (AMD EPYC).", "r²SCAN single point with density of states (16 atoms, 60 k-points, 480-point k-mesh for the density of states, spin-polarised): 13 s on 16 vCPUs (AMD EPYC).", "r²SCAN+SOC single point with density of states (16 atoms, 60 k-points, 480-point k-mesh for the density of states): 77 s on 16 vCPUs (AMD EPYC).", "Together these used 3.4 vCPU-hours."]}}